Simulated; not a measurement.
{"formula": "AsOF", "space_group": "P2_1/c", "property": "effective masses", "method": {"name": "r²SCAN+rVV10 without spin–orbit coupling or phonons, as the bare bands' conductivity masses, averaged over each edge's carriers at 300 K", "program": "The DFT code and BoltzTraP2 26.3.1", "known_error": "In our tests against HSE06 with spin–orbit coupling, r²SCAN's mean masses were 8% off for the electrons of 12 semiconductors and 13% off for the holes of nine, which were mostly too light."}, "notes": ["A carrier's mass is the harmonic mean over directions.", "The distance to the next band is the least at one k-point, among the states within 0.1 eV of the edge.", "Coordinates of k are in the reciprocal axes of the conventional cell.", "The remaining notes are on the crystal's structure and ground state.", "The gap in r²SCAN+rVV10 is typically 20 to 30% too narrow, by our tests."], "caution": "The crystal's structure or ground state is in some doubt; see the notes after the results.", "structure": {"cell": {"a": 4.921, "b": 4.515, "c": 9.194, "beta": 111.96}, "sites": [["As", "4e", 0.2406, 0.2188, 0.3123], ["O", "4e", 0.1313, 0.6572, 0.7767], ["F", "4e", 0.246, 0.2273, 0.5069]], "relaxed_in": "r²SCAN+rVV10", "starting_structure": "a calculated one, made by putting other elements into a structure from the Materials Project or the Crystallography Open Database and relaxing it with the learned potential PET-OMat"}, "values": {"electron_mass_mₑ": 1.1, "electron_masses_by_direction_mₑ": {"at 10° from the normal to the ab plane": 0.46, "at 10° from a": 2.3, "along b": 5.8}, "electron_density_of_states_mass_mₑ": 3.0, "effective_density_of_conduction_states_at_300_K_per_cm3": 1.3e+20, "conduction_bottom_at": "near k = (0.25, 0, 0.13)", "distance_to_the_next_conduction_band_eV": 0.4, "hole_mass_mₑ": 2.0, "hole_masses_by_direction_mₑ": {"along b": 1.2, "at 9° from the normal to the ab plane": 1.9, "at 9° from a": 6.2}, "hole_density_of_states_mass_mₑ": 3.1, "effective_density_of_valence_states_at_300_K_per_cm3": 1.4e+20, "valence_top_at": "near k = (0.37, 0, 0.07)", "distance_to_the_next_valence_band_eV": 0.14}, "ground_state": {"method": "r²SCAN+rVV10", "program": "dft", "energy_above_hull_meV_per_atom": 0, "magnetic_order": "none"}, "notes_on_the_results": {"notes": ["The remaining notes are on the crystal's structure and ground state.", "The crystal's relaxation moved far from the starting structure."]}, "run_times": {"this_property": ["r²SCAN+rVV10 single point with band energies, 5 runs (12 atoms, 60 k-points): from 4 s (bands at 87 k-points) to 13 s (bands at 320 k-points) on 16 vCPUs, summing to 39 s.", "r²SCAN+rVV10 single point with band energies (12 atoms, 60 k-points, bands at 2 k-points): 13 s on 4 vCPUs (Intel Xeon).", "BoltzTraP2, band interpolation and Boltzmann transport (12 atoms, 4 bands, 595 irreducible k-points): 6 s on 4 vCPUs (Intel Xeon).", "Together these used 12 vCPU-minutes."]}}